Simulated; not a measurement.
{"formula": "SrO", "space_group": "Fm-3m", "property": "the electronic and static permittivities, Born charges and optical vibrations at Γ", "method": {"name": "the dielectric response, starting from the crystal as relaxed in B3LYP", "program": "our DFT code", "run_in": "B3LYP", "as_run": ["Our DFT code calculated the response to a field and the vibrations at Γ by perturbation theory in B3LYP, for the relaxed crystal."], "by_quantity": ["birefringence: B3LYP, of the electrons alone, at long wavelengths; in size", "refractive index: B3LYP, of the electrons alone, at long wavelengths"], "in_general": "Perturbation theory gives the electronic permittivity and, except in most magnets, the Born charges. Where it can't take the ground state's functional, another stands in. Harmonic vibrations give the ions' part. Against measurements, r²SCAN's electronic permittivity was typically 5% off (HSE06's 2%), at worst 31% high or 66% low, and the top frequency 3%. Across 120 crystals, r²SCAN's static permittivity was typically 4% off below 20, and 21% above. Our DFT code gives the electrons' response and force constants. A repeat uses VASP. Our own scripts take slopes where runs give only forces or Berry phases, impose symmetry and sum rules, find the modes, and apply Gonze and Lee's formulas."}, "notes": ["Our DFT code calculated the response to a field and the vibrations at Γ by perturbation theory in B3LYP, for the relaxed crystal."], "structure": {"cell": {"a": 5.203}, "sites": [["Sr", "4a", 0, 0, 0], ["O", "4b", 0.5, 0.5, 0.5]], "relaxed_in": "B3LYP", "starting_structure": "a measured one from the Crystallography Open Database"}, "values": {"electronic_permittivity": 3.32, "static_permittivity": 17.9, "refractive_index": 1.822, "birefringence": 0, "lowest_optical_vibration_at_Γ_in_cm⁻¹": 201, "highest_vibration_at_Γ_without_the_longitudinal_shift_in_cm⁻¹": 201, "highest_vibration_at_Γ_with_the_longitudinal_shift_in_cm⁻¹": 467}, "notes_on_the_results": {"notes": ["Electronic permittivity ε∞, with the ions held: 3.32. Well below the gap and above the vibrations, the mean gives a refractive index of 1.822.", "Born charges in e, as means over directions: Sr +2.39, O −2.39.", "Static permittivity, with the ions free and the cell held: 17.9. The ions' part comes from the vibration at 201 cm⁻¹, whose kinetic energy is 85% O and 15% Sr.", "Optical vibrations at Γ, without the longitudinal shift, in cm⁻¹: 201* (×3). Those marked * are infrared-active. With the field that a long polar wave brings, the highest frequency in any direction is 467 cm⁻¹."]}, "run_times": {"this_calculation": ["Our DFT code, B3LYP DFPT Γ-point phonons with their ground state (2 atoms, 6×6×6 k-mesh): 36 s on 16 vCPUs (Intel Xeon).", "Our DFT code, B3LYP single point (2 atoms, 4×4×4 k-mesh): 2 s on 16 vCPUs (Intel Xeon).", "Our DFT code, B3LYP DFPT permittivity and Born charges with their ground state, 2 runs (2 atoms): 3 s (4×4×4 k-mesh) and 9 s (7×7×7 k-mesh) on 16 vCPUs (Intel Xeon).", "Together these used 13 vCPU-minutes."]}}